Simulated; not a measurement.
{"formula": "MnPd2", "space_group": "Pnma", "property": "phonon-limited electrical resistivity", "method": {"name": "An attempt at harmonic phonons and their coupling to each spin's electrons by linear response in PBEsol, without spin–orbit coupling, and then at the Boltzmann equation with the spins held as they came out, whose result our own script scales to the converged plasma energies", "program": "dft"}, "notes": ["Its metals are perfectly ordered here, and a real alloy of them may not be. The resistivity is the ordered model's. Scattering by disorder is left out, and can far outweigh the phonons', so the disordered alloy's may be many times higher.", "Magnons and disorder of the spins are left out. They add to the resistivity and mix the two spins' currents, the more so the nearer the ordering temperature is, which isn't calculated here.", "These numbers are for spins that are held in order, which can itself make directions differ. If the real crystal orders only below 300 K, or not at all, then at 300 K its current isn't polarised, and any disordered moments may scatter more than the phonons do.", "It's in PBEsol since the DFT code's linear response in r²SCAN doesn't take magnets.", "The remaining notes are on the crystal's structure and ground state.", "r²SCAN can give a metal moments that are too large, or that the real one lacks, and can choose the wrong order.", "r²SCAN's large moments on Mn made several metals' volumes over 5% too large in our tests."], "caution": "Some of these results are doubtful; see the notes after them.", "structure": {"cell": {"a": 5.465, "b": 4.004, "c": 8.144}, "sites": [["Mn", "4c", 0.1465, 0.25, 0.0932], ["Pd", "4c", 0.0956, 0.25, 0.7617], ["Pd", "4c", 0.1428, 0.25, 0.4237]], "relaxed_in": "r²SCAN", "starting_structure": "a calculated one from the Materials Project"}, "values": {"resistivity_300K_microohm_cm": null}, "ground_state": {"method": "r²SCAN", "program": "dft", "energy_above_hull_meV_per_atom": 0, "magnetic_order": "antiferromagnetic"}, "notes_on_the_results": {"notes": ["No value is given. Its Fermi surface has features that are too fine for the mesh. There were 2 runs, in which the phonons' mesh, the k-points and the Fermi surface's mesh stood for supercells of the following widths. At 11, 34 and 90 Å, the Fermi surface wasn't well resolved. At 11, 34 and 135 Å, the same happened. No larger mesh was tried, by our limits on a calculation's memory and time.", "The run's numbers follow all the same. They may be far off.", "The DFT code relaxed the crystal again in PBEsol, starting from the ground state's magnetic order, where its volume is 4.4% smaller. The moments within its atoms' spheres are 10% below the ground state's. Linear response gave its harmonic phonons and their coupling to each spin's electrons, on a mesh that stands for a supercell 11 Å wide.", "With the spins held as they came out, the Boltzmann equation gives a perfect crystal 12.3 μΩ cm from phonons at 300 K, as the inverse of its mean conductivity. It is 7.55 along a, 15.1 along b and 22.5 along c. The mean free path, weighted by the current, is 21.6 nm.", "Carriers, in PBEsol: those of each spin have a plasma energy of 2.31 eV and 0.21 states per eV per atom, with λ = 0.11 and λ_tr = 0.11. λ_tr counts each collision by how much it turns the current.", "The two spins conduct alike along every direction, so the current isn't polarised.", "By Drude's formula, the resistivity is scaled from the plasma energies on the Fermi surface's mesh to the converged ones. On half as many points along each axis of that mesh, it differs by up to 6%. For a spin that carries much of the current, the density of states on the mesh for the Fermi surface is 14% below the converged one, so λ is probably about as much too low. These numbers are from the run at 11, 34 and 135 Å. At q = (0, 0, 0.5), q = (0, 0.5, 0.5), q = (0.5, 0, 0.5) and q = (0.5, 0.5, 0.5) in the reciprocal axes of the cell that is given, where a distortion would double the primitive cell, the phonons are merely interpolated, so an instability there could be missed."], "on_the_method": {"known_error": "It leaves out magnons and disorder of the spins, and in our tests it gave 0.24 to 0.79 times the measured resistivities of seven magnets that are ordered at 300 K, and Fe's current a polarisation of 21%, against 77% measured in a film (arXiv:2412.20531). Those runs had passed the checks that this one failed."}}, "run_times": {"this_property": ["PBEsol single point (12 atoms, 48 k-points, spin-polarised): 14 s on 4 vCPUs (AMD EPYC).", "PBEsol single point (12 atoms, 528 k-points, spin-polarised): 28 s on 16 vCPUs (AMD EPYC).", "PBEsol relaxation (12 atoms, 210 k-points, spin-polarised, 5 steps): 31 s on 16 vCPUs (AMD EPYC).", "PBEsol DFPT electron–phonon coupling with its ground state and Boltzmann resistivity, 2 runs (12 atoms, 216 k-points, 8-point q-mesh, spin-polarised): 2.3 h (4,096-point fine k- and q-mesh) and 4.1 h (13,824-point fine k- and q-mesh) on 60 vCPUs (Intel Xeon).", "Together these used 385 vCPU-hours."]}}